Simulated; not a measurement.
{"material": "Hf0.5Zr0.5O2 with Tb on 12.5% of the cation sites and compensating vacancies on 3.12% of the O sites, stress-free", "series": ["Hf0.5Zr0.5O2 with 4 X on cation sites and 2 anion vacancies, in a cell of 32 formula units, stress-free: the element X changes", "Hf0.5Zr0.5O2 with 2n Tb on cation sites and n anion vacancies, in a cell of 32 formula units, stress-free: the number n changes", "Fluorite oxides with 4 Tb on cation sites and 2 anion vacancies, in a cell of 32 formula units, stress-free: the host changes"], "method": "Plane-wave PAW DFT in our DFT code, with static nuclei, in a neutral periodic cell of 32 formula units, Hf14Zr14Tb4O62. Structures were searched with the learned potential PET-MAD, which also proposed the steps, and relaxed on r²SCAN+rVV10's forces at the k-point (¼, ¼, ¼). Values in r²SCAN, PBEsol and LDA are each relaxed again in that functional, on its own lattice, and HSE06's are single points on the r²SCAN+rVV10 structures. Energies, gaps and charges are taken on four k-points that include Γ, after a search for lower electronic states, which also tries spin in the main method, and in the others if the gap is narrow. A gap is between the last filled and the first empty level there, a defect's included. The smooth cutoff is centred at 570 eV, or 510 eV in HSE06. The cell's edges are free and its angles held, but for the monoclinic phase's own. The polar phase's long axis is a, its polar and spacer layers alternate along b, and its polar axis is c. Space groups are those of the pure oxides. Each phase was tested for a plateau by relaxing its atoms further, towards 0.001 eV/Å, and then its cell if they moved, and any fall of over 0.5 meV per formula unit was kept. The cations are in one fixed quasi-random arrangement. The 4f shell of Tb is held in the core. Coordinations are Hoppe's effective ones, with their weighted bond lengths. PET-MAD tried each compensating vacancy or guest anion on each site in turn, separately in each stress-free phase. With several such vacancies that reaches only a few of their arrangements, so a phase's lowest one may lie several to tens of meV per formula unit under the one that is given. The search for the tetragonal phase leans against forms in which Hf and Zr lose their eighth bond, and of two searches for a sevenfold phase, one that keeps it whole is preferred to one that half collapses. Two cells' levels are lined up by the mean electrostatic potential at their O atoms. There is no vibrational, surface or interface energy.", "known_errors": ["The checks against measurements give mean differences, for r²SCAN+rVV10 unless another method is named. Our marks were set beforehand. A value's is in brackets, and changes between compositions or stresses have to be within 50% of their size, with 80% going the right way.", "The polar phase's lattice constants, against measured ones of HfO2 with Ce, Y or Zr and of ZrO2: 0.6% off on 16 values (mark 1%). This met our marks.", "The HSE06 gap, against a film of Hf0.5Zr0.5O2: 6% too high on 1 value (mark 10%). This met our marks.", "The tetragonal phase's energy over the monoclinic's at 0 K, against the heats of that change in hot HfO2 and ZrO2: 28% too high on 2 values (mark 30%); the change is 98% off. This missed our marks.", "Whether the dopants with which one lab found a high remanent polarisation (Y, La, Sr, Ba, Nd, Sm and Er) favour polar over monoclinic HfO2, at 6.25%, more than those with a low one (Al, Ga, In, Mg, Co and Ni): 42 of 42 pairs go the right way. This met our marks. The order within either group wasn't tested.", "Which way HfO2's phases move with more Y, Sr, Ba, Mg or Ce, against experiment: 5 of 6 go the right way. This met our marks. The wrong one is Mg's.", "Other dopants weren't checked, nor the effects of vacancies or strain.", "VASP's r²SCAN+rVV10 differs by 6% on 23 energies (of 36 meV per formula unit on average).", "In undoped crystals, on 33 energies (of 47 meV per formula unit on average), the differences from the RPA are 6% for r²SCAN+rVV10, 33% for r²SCAN, 13% for PBEsol, 35% for LDA and 50% for HSE06.", "A doped cell's stress-free phases are searched twice, the second time harder. So a lower form may remain.", "Another quasi-random arrangement of the dopants changed 84 energies between phases by 24% on average, and 28 meV per formula unit at most."], "doubts": ["Some of these results are doubtful; see the notes after them."], "energy_over_the_polar_phase_meV_per_formula_unit": {"monoclinic (P2₁/c)": {"r²SCAN+rVV10": -12.4, "r²SCAN": -27.4, "PBEsol": -27.3, "LDA": -13.5, "HSE06": -37.4, "methods_agree_on_the_sign": "yes"}, "antipolar orthorhombic (Pbca)": {"r²SCAN+rVV10": -1.8, "r²SCAN": 0.0, "PBEsol": -0.2, "LDA": -0.4, "HSE06": 1.4, "methods_agree_on_the_sign": "too close to tell"}, "tetragonal (P4₂/nmc)": {"r²SCAN+rVV10": -25.6, "r²SCAN": -17.8, "PBEsol": -23.8, "LDA": -39.7, "HSE06": -18.7, "methods_agree_on_the_sign": "yes"}}, "lowest_of_these": {"r²SCAN+rVV10": "tetragonal", "r²SCAN": "monoclinic", "PBEsol": "monoclinic", "LDA": "tetragonal", "HSE06": "monoclinic"}, "r²SCAN+rVV10_over_the_polar_phase_in_two_other_quasi_random_arrangements_searched_once_meV_per_formula_unit": [{"monoclinic": -4.3, "antipolar": -4.3, "tetragonal": -37.0}, {"monoclinic": -16.3, "antipolar": -6.6, "tetragonal": -32.5}], "changes": {"from": "Hf0.5Zr0.5O2, stress-free", "the monoclinic (P2₁/c) phase's energy over the polar phase's, in meV per formula unit": {"r²SCAN+rVV10": 26.5, "r²SCAN": 28.3, "PBEsol": 29.1, "LDA": 30.7, "HSE06": 28.2, "methods_agree_on_the_sign": "yes"}, "the antipolar orthorhombic (Pbca) phase's energy over the polar phase's, in meV per formula unit": {"r²SCAN+rVV10": 15.0, "r²SCAN": 13.0, "PBEsol": 13.8, "LDA": 15.5, "HSE06": 11.9, "methods_agree_on_the_sign": "yes"}, "the tetragonal (P4₂/nmc) phase's energy over the polar phase's, in meV per formula unit": {"r²SCAN+rVV10": -79.5, "r²SCAN": -74.2, "PBEsol": -74.3, "LDA": -78.9, "HSE06": -72.9, "methods_agree_on_the_sign": "yes"}, "the polar phase's gap, in eV": {"r²SCAN+rVV10": -0.43, "r²SCAN": -0.39, "PBEsol": -0.3, "LDA": -0.33, "HSE06": -0.43, "methods_agree_on_the_sign": "yes"}, "the polar phase's last filled and first empty levels, in eV": {"HSE06": [0.0, -0.43]}}, "phases": {"polar orthorhombic (Pca2₁)": {"search": "PET-MAD relaxed 171 starts, of which 169 kept this phase, and r²SCAN+rVV10 refined 18.", "r²SCAN+rVV10": {"a_b_c_A": [5.263, 5.084, 5.133], "volume_per_cation_site_A3": 34.33, "by_element": {"Tb": {"coordination": 6.8, "bond_A": 2.308, "bader_charge_e": 2.2}, "Hf": {"coordination": 6.5, "bond_A": 2.122, "bader_charge_e": 2.72}, "Zr": {"coordination": 6.6, "bond_A": 2.143, "bader_charge_e": 2.68}, "O": {"coordination": 3.3, "bond_A": 2.146, "bader_charge_e": -1.36}}, "mean_anion_shifts_from_fluorite_A": {"tetragonal_along_a": 0.308, "polar_along_c": 0.237, "antipolar_along_c": 0.23}, "rms_shift_from_the_pure_phase_A": 0.19}, "r²SCAN": {"a_b_c_A": [5.281, 5.095, 5.146]}, "PBEsol": {"a_b_c_A": [5.253, 5.078, 5.124]}, "LDA": {"a_b_c_A": [5.202, 5.041, 5.083]}, "gap_eV": {"r²SCAN+rVV10": 4.15, "r²SCAN": 4.19, "PBEsol": 3.73, "LDA": 3.72, "HSE06": 5.29}, "lowest_sites_found": [{"what": "anion vacancy", "bonded_sites": ["Hf", "Tb", "Zr"], "nearest_dopant_A": 2.0, "nearest_vacancy_A": 5.8}, {"what": "anion vacancy", "bonded_sites": ["Hf", "Hf", "Zr"], "nearest_dopant_A": 3.5, "nearest_vacancy_A": 5.8}]}, "monoclinic (P2₁/c)": {"search": "PET-MAD relaxed 171 starts, of which 171 kept this phase, and r²SCAN+rVV10 refined 18.", "r²SCAN+rVV10": {"a_b_c_A": [5.313, 5.162, 5.227], "angles_deg": [90.0, 90.0, 98.8], "volume_per_cation_site_A3": 35.41, "by_element": {"Tb": {"coordination": 6.6, "bond_A": 2.298, "bader_charge_e": 2.2}, "Hf": {"coordination": 6.5, "bond_A": 2.12, "bader_charge_e": 2.71}, "Zr": {"coordination": 6.5, "bond_A": 2.137, "bader_charge_e": 2.68}, "O": {"coordination": 3.4, "bond_A": 2.142, "bader_charge_e": -1.36}}}, "r²SCAN": {"a_b_c_A": [5.34, 5.182, 5.231], "angles_deg": [90.0, 90.0, 99.0]}, "PBEsol": {"a_b_c_A": [5.314, 5.163, 5.217], "angles_deg": [90.0, 90.0, 99.2]}, "LDA": {"a_b_c_A": [5.263, 5.12, 5.178], "angles_deg": [90.0, 90.0, 99.2]}, "gap_eV": {"r²SCAN+rVV10": 4.08, "r²SCAN": 4.12, "PBEsol": 3.62, "LDA": 3.59, "HSE06": 5.18}, "last_filled_and_first_empty_levels'_shifts_from_the_polar_phase_eV": {"HSE06": [-0.02, -0.13]}, "lowest_sites_found": [{"what": "anion vacancy", "bonded_sites": ["Hf", "Tb", "Zr"], "nearest_dopant_A": 2.1, "nearest_vacancy_A": 5.5}, {"what": "anion vacancy", "bonded_sites": ["Hf", "Hf", "Zr"], "nearest_dopant_A": 3.6, "nearest_vacancy_A": 5.5}]}, "antipolar orthorhombic (Pbca)": {"search": "PET-MAD relaxed 171 starts, of which 171 kept this phase, and r²SCAN+rVV10 refined 18.", "r²SCAN+rVV10": {"a_b_c_A": [5.264, 5.067, 5.131], "volume_per_cation_site_A3": 34.22, "by_element": {"Tb": {"coordination": 6.7, "bond_A": 2.305, "bader_charge_e": 2.2}, "Hf": {"coordination": 6.6, "bond_A": 2.125, "bader_charge_e": 2.72}, "Zr": {"coordination": 6.6, "bond_A": 2.143, "bader_charge_e": 2.68}, "O": {"coordination": 3.4, "bond_A": 2.146, "bader_charge_e": -1.36}}}, "r²SCAN": {"a_b_c_A": [5.276, 5.082, 5.146]}, "PBEsol": {"a_b_c_A": [5.255, 5.061, 5.123]}, "LDA": {"a_b_c_A": [5.185, 5.036, 5.083]}, "gap_eV": {"r²SCAN+rVV10": 4.18, "r²SCAN": 4.22, "PBEsol": 3.73, "LDA": 3.78, "HSE06": 5.3}, "last_filled_and_first_empty_levels'_shifts_from_the_polar_phase_eV": {"HSE06": [-0.06, -0.05]}, "lowest_sites_found": [{"what": "anion vacancy", "bonded_sites": ["Hf", "Tb", "Zr"], "nearest_dopant_A": 2.0, "nearest_vacancy_A": 5.3}, {"what": "anion vacancy", "bonded_sites": ["Hf", "Hf", "Zr"], "nearest_dopant_A": 3.6, "nearest_vacancy_A": 5.3}]}, "tetragonal (P4₂/nmc)": {"search": "PET-MAD relaxed 171 starts, of which 171 kept this phase, and r²SCAN+rVV10 refined 18.", "r²SCAN+rVV10": {"a_b_c_A": [5.122, 5.131, 5.136], "volume_per_cation_site_A3": 33.74, "by_element": {"Tb": {"coordination": 7.5, "bond_A": 2.337, "bader_charge_e": 2.22}, "Hf": {"coordination": 6.7, "bond_A": 2.133, "bader_charge_e": 2.73}, "Zr": {"coordination": 7.0, "bond_A": 2.168, "bader_charge_e": 2.7}, "O": {"coordination": 3.5, "bond_A": 2.168, "bader_charge_e": -1.37}}, "rms_shift_from_the_pure_phase_A": 0.31, "share_of_Hf_and_Zr_with_eight_bonds_of_those_that_vacancies_allow": 0.62}, "r²SCAN": {"a_b_c_A": [5.132, 5.145, 5.152]}, "PBEsol": {"a_b_c_A": [5.111, 5.121, 5.127]}, "LDA": {"a_b_c_A": [5.07, 5.078, 5.08]}, "gap_eV": {"r²SCAN+rVV10": 4.44, "r²SCAN": 4.46, "PBEsol": 3.93, "LDA": 3.93, "HSE06": 5.59}, "last_filled_and_first_empty_levels'_shifts_from_the_polar_phase_eV": {"HSE06": [-0.01, 0.29]}, "note": "It's nearer to the cubic phase than to the tetragonal one, and that shift is from the cubic one.", "lowest_sites_found": [{"what": "anion vacancy", "bonded_sites": ["Hf", "Hf", "Zr", "Zr"], "nearest_dopant_A": 4.2, "nearest_vacancy_A": 5.7}, {"what": "anion vacancy", "bonded_sites": ["Hf", "Hf", "Tb", "Zr"], "nearest_dopant_A": 2.2, "nearest_vacancy_A": 5.7}]}, "non-polar orthorhombic (Pbcn)": {"search": "PET-MAD relaxed 395 starts, of which 26 kept this phase, and r²SCAN+rVV10 refined 4.", "not_found": "In r²SCAN+rVV10 it relaxed to a structure nearer to the tetragonal phase. It ended 0.23 Å rms from the pure tetragonal phase, with 1 atom over 0.7 Å from its sites, and 20% of the way to the polar phase. That end lies at -1.9 meV per formula unit from the polar phase."}}, "r²SCAN+rVV10_structure_of_the_polar_phase": {"cell_A": [[10.526, 0.0, 0.0], [0.0, 10.168, 0.0], [0.0, 0.0, 10.265]], "fractional_positions": {"Tb": "0.0141 0.0036 0.9985; 0.2381 0.5173 0.2694; 0.4993 0.5099 0.5015; 0.4873 0.7457 0.7519", "Hf": "0.0165 0.0103 0.4930; 0.9815 0.2420 0.7502; 0.0080 0.5055 0.5060; 0.9830 0.7416 0.2485; 0.2647 0.2436 0.4980; 0.2392 0.7483 0.5157; 0.5043 0.2347 0.2561; 0.4891 0.2474 0.7577; 0.5178 0.5064 0.9938; 0.4917 0.7375 0.2332; 0.7396 0.0096 0.7520; 0.7673 0.2424 0.0012; 0.7700 0.2439 0.4974; 0.7684 0.7352 0.9942", "Zr": "0.9847 0.2442 0.2461; 0.0182 0.5068 0.0019; 0.9804 0.7393 0.7493; 0.2359 0.0101 0.2492; 0.2375 0.0090 0.7374; 0.2598 0.2307 0.9821; 0.2326 0.5082 0.7503; 0.2646 0.7397 0.0007; 0.5193 0.0075 0.0014; 0.5206 0.0206 0.5187; 0.7400 0.0034 0.2508; 0.7310 0.5074 0.2495; 0.7343 0.5083 0.7477; 0.7611 0.7399 0.4964", "O": "0.1432 0.1483 0.1232; 0.1187 0.1505 0.3726; 0.1347 0.1419 0.6173; 0.1240 0.1460 0.8607; 0.0788 0.4021 0.1760; 0.1738 0.4130 0.4546; 0.0630 0.4083 0.6873; 0.1860 0.4057 0.9335; 0.1291 0.6535 0.1266; 0.1027 0.6468 0.3850; 0.1218 0.6395 0.6308; 0.1151 0.6381 0.8769; 0.0726 0.9071 0.1881; 0.1820 0.9134 0.4199; 0.0814 0.8947 0.6559; 0.1898 0.8943 0.8993; 0.3878 0.1398 0.1268; 0.3760 0.0962 0.3805; 0.3884 0.1296 0.6265; 0.3691 0.0983 0.8717; 0.3915 0.3552 0.3688; 0.3246 0.3516 0.6657; 0.4271 0.3401 0.9281; 0.3904 0.6027 0.1267; 0.3661 0.6762 0.3819; 0.3574 0.6178 0.6289; 0.3642 0.6012 0.8825; 0.3258 0.8513 0.1759; 0.3441 0.8788 0.6240; 0.4341 0.8410 0.9454; 0.6422 0.1395 0.1285; 0.6222 0.1409 0.3812; 0.6380 0.1524 0.6262; 0.6167 0.1444 0.8780; 0.5602 0.4014 0.1666; 0.6708 0.3930 0.4133; 0.5683 0.4102 0.6890; 0.6815 0.4032 0.9271; 0.6340 0.6402 0.1203; 0.6140 0.6459 0.3644; 0.6373 0.6425 0.6206; 0.6254 0.6375 0.8782; 0.5687 0.9121 0.1802; 0.6558 0.8978 0.4262; 0.5760 0.9276 0.6829; 0.6835 0.9073 0.9274; 0.8818 0.1120 0.1314; 0.8667 0.1058 0.3782; 0.8887 0.1039 0.6250; 0.8615 0.1148 0.8720; 0.8196 0.3469 0.1736; 0.9287 0.3435 0.4235; 0.8199 0.3425 0.6703; 0.9355 0.3376 0.9294; 0.8838 0.6070 0.1245; 0.8605 0.6043 0.3752; 0.8796 0.6075 0.6248; 0.8684 0.5973 0.8742; 0.8193 0.8416 0.1699; 0.9218 0.8488 0.4196; 0.8196 0.8452 0.6729; 0.9252 0.8302 0.9170"}}, "notes_on_the_results": {"doubts": ["The cell that is listed as tetragonal is so only on average. It has distorted with the cell's own period, and only 62% of the Hf and Zr that could have eight bonds keep them. An undistorted tetragonal phase would lie higher."]}, "run_times": ["one phase's search with PET-MAD, and its r²SCAN+rVV10 relaxations in our DFT code, 20 runs (94 atoms): 787 to 6,298 s each on 8 vCPUs (AMD EPYC, AMD EPYC 9755, Intel Xeon).", "tighter r²SCAN+rVV10 relaxations of the phases in our DFT code, 12 runs (94 atoms): 52 to 96 s each on 8 vCPUs (AMD EPYC 9755).", "r²SCAN+rVV10 single points in our DFT code, with a search for lower electronic states and Bader charges (94 atoms): 2,018 s on 8 vCPUs (AMD EPYC 9755).", "the phases, bands and saddle relaxed again in r²SCAN, in our DFT code, with steps from PET-MAD (94 atoms): 1,230 s on 8 vCPUs (AMD EPYC 9755).", "tighter r²SCAN relaxations of the phases in our DFT code (94 atoms): 311 s on 8 vCPUs (AMD EPYC 9755).", "r²SCAN single points in our DFT code, with a search for lower electronic states (94 atoms): 739 s on 8 vCPUs (AMD EPYC 9755).", "the phases, bands and saddle relaxed again in PBEsol, in our DFT code, with steps from PET-MAD (94 atoms): 651 s on 8 vCPUs (AMD EPYC 9755).", "tighter PBEsol relaxations of the phases in our DFT code (94 atoms): 165 s on 8 vCPUs (AMD EPYC 9755).", "PBEsol single points in our DFT code, with a search for lower electronic states (94 atoms): 326 s on 8 vCPUs (AMD EPYC 9755).", "the phases, bands and saddle relaxed again in LDA, in our DFT code, with steps from PET-MAD (94 atoms): 495 s on 8 vCPUs (AMD EPYC 9755).", "tighter LDA relaxations of the phases in our DFT code (94 atoms): 185 s on 8 vCPUs (AMD EPYC 9755).", "LDA single points in our DFT code, with a search for lower electronic states (94 atoms): 214 s on 8 vCPUs (AMD EPYC 9755).", "HSE06 single points in our DFT code, with a search for lower electronic states (94 atoms): 61 s on one H100.", "r²SCAN+rVV10 single points in our DFT code, with a search for lower electronic states, 2 runs (94 atoms): 277 to 359 s each on 8 vCPUs (AMD EPYC 9755)."]}